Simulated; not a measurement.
{"formula": "Fe2TiO4", "space_group": "Imma", "property": "the elastic constants, and the bulk, shear and Young's moduli", "method": {"name": "small strains, starting from the crystal as relaxed in optB86b-vdW", "program": "VASP 6.6.1", "run_in": "optB86b-vdW", "as_run": ["VASP strained the relaxed crystal, in optB86b-vdW."], "by_quantity": ["elastic constant C₁₁, elastic constant C₁₂, elastic constant C₁₃, elastic constant C₃₃, elastic constant C₄₄, elastic constant C₆₆: optB86b-vdW; in the model cell's axes, which needn't be the real crystal's"], "in_general": "The cell is strained slightly along each independent direction, its atoms are relaxed, and the elastic constants are read from the stresses, in the ground state's own method and magnetic order. The moduli are Hill's means for a dense polycrystal at 0 K. They say how a perfect crystal gives at first, and nothing of when it yields or breaks. Our DFT code, VASP or ABINIT gives the forces and stresses, and our own scripts fit the constants to them. Outside our DFT code they also relax the atoms, and they correct VASP's stress for its cutoff.", "caveats": ["The ground state's runs didn't search the filling of the open d or f shell, so a state of lower energy, perhaps with a gap, may have been missed.", "The real crystal is a cubic inverse spinel, with Ti and Fe mixed on the octahedral sites. This is an ordered model of it, in Imma, whose a and b axes lie at 45° to the cube's."]}, "notes": ["VASP strained the relaxed crystal, in optB86b-vdW."], "values": {"bulk_modulus_in_GPa": 171, "shear_modulus_in_GPa": 44, "Young's_modulus_in_GPa": 121}, "structure": {"cell": {"a": 5.814, "b": 5.99, "c": 8.498}, "sites": [["Fe", "4c", 0.25, 0.25, 0.25], ["Fe", "4e", 0, 0.25, 0.6359], ["Ti", "4a", 0, 0, 0], ["O", "8h", 0, 0.0084, 0.2349], ["O", "8i", 0.2335, 0.25, 0.0035]], "relaxed_in": "optB86b-vdW", "starting_structure": "a guess, made by putting its elements into the structure of NiFe2O4 from the Materials Project"}, "notes_on_the_results": {"notes": ["Elastic constants in GPa (atoms relaxed under strains of about 2%, x along a and y in the plane of a and b): C₁₁ = 213, C₁₂ = 126, C₁₃ = 141, C₂₂ = 290, C₂₃ = 144, C₃₃ = 223, C₄₄ = 43.9, C₅₅ = 52.2, C₆₆ = 27.1.", "A polycrystal, by Hill's mean: bulk modulus 171 GPa, shear modulus 43.6 GPa, Young's modulus 121 GPa, Poisson's ratio 0.38."]}, "run_times": {"this_calculation": ["The learned potential PET-OMat, finite-difference Hessian to precondition DFT's relaxation, 7 runs (14 atoms): 9 to 12 s each on 4 vCPUs (Intel Xeon), summing to 71 s.", "VASP, optB86b-vdW relaxation in a fixed cell for the elastic constants, 7 runs (14 atoms, 10×10×10 k-mesh, spin-polarised): from 40 min (3 steps) to 2.7 h (5 steps) on 16 vCPUs, summing to 14 h.", "Together these used 232 vCPU-hours."]}}